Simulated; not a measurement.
{"formula": "CoFe3Sb2(PO4)6", "space_group": "R3", "property": "orbital make-up of the electronic states", "method": {"name": "r²SCAN+U (U = 2.3 eV on Co and 2.5 eV on Fe), with Löwdin's projections of the states", "program": "our DFT code", "known_error": "In our tests on eleven compounds of Cr to Ni, VASP's U, which acts on other orbitals than our DFT code's, gave the d states 1 to 9 points more of the valence edge, in one made the lowest empty state another band's, and moved the d states' centre up by up to 0.4 eV and the anion's p down by up to 0.6 in the five where those were compared, while another choice of orbitals often changes a share by 10 to 60% of itself."}, "notes": ["Our DFT code projects the states on free atoms' orbitals, made orthogonal by Löwdin's method, and our own script averages over energy, so counts and shares are approximate.", "A shell's centre is the mean energy of the middle 80% of its filled states, over all its element's atoms, and its marks are the means around their 10% and 90% points. Its count includes its share of the bonds, so a formally empty shell has one too.", "What a shell has below the lowest energy that is counted, as in the 2s bands of N, O and F, is left out, so its count can be short.", "Energies are from the valence-band top, and states are counted down to −12 eV, or −17 for Sb 5s. A shell may have gaps between its marks, so its centre is a mean and needn't be a level. Weight in a distant band can pull a mark far out, and the centre too.", "The U lowers the filled states of the shell that it acts on and raises the empty ones, so these figures depend on its size.", "The shares of the highest filled and the lowest empty state are means over any states that are degenerate with them. Those within 0.3 eV can differ, since a flatter band nearby can outweigh that state.", "The rest of the states lies in shells that aren't named, such as most elements' outer s, or in no orbital, as between the atoms. Most metals' empty p shells aren't projected on, so their neighbours' counts and shares take in part of that weight.", "These states are calculated without spin–orbit coupling, which would split Sb 5p.", "The remaining notes are on the crystal's structure and ground state.", "In our tests on oxides, the gap in r²SCAN with a U missed measured ones by 0.5 eV on average, and was about as often too wide as too narrow.", "r²SCAN+U can choose the wrong magnetic order, or give one to a crystal that really has none."], "caution": "The crystal's structure or ground state is in some doubt; see the notes after the results.", "values": {"filled_shells": {"Co 3d": {"electrons_per_atom": 6.8, "centre_eV": -4.79, "lower_mark_eV": -7.6, "upper_mark_eV": -1.3}, "Fe 3d": {"electrons_per_atom": 5.6, "centre_eV": -5.71, "lower_mark_eV": -7.7, "upper_mark_eV": -1.9}, "Sb 5s": {"electrons_per_atom": 1.7, "centre_eV": -6.05, "lower_mark_eV": -10.3, "upper_mark_eV": -0.6}, "Sb 5p": {"electrons_per_atom": 1.3, "centre_eV": -4.14, "lower_mark_eV": -7.4, "upper_mark_eV": -1.1}, "P 3p": {"electrons_per_atom": 1.0, "centre_eV": -5.07, "lower_mark_eV": -7.3, "upper_mark_eV": -2.3}, "O 2p": {"electrons_per_atom": 5.1, "centre_eV": -2.99, "lower_mark_eV": -7.0, "upper_mark_eV": -0.5}}, "shares_within_0.3_eV_of_the_valence_band_top_percent": {"O 2p": 90, "Sb 5s": 3, "Fe 3d": 3, "Sb 5p": 1, "Co 3d": 1, "the rest": 2}, "shares_within_0.3_eV_of_the_conduction_band_bottom_percent": {"Co 3d": 76, "O 2p": 20, "P 3p": 1, "Sb 5p": 1, "the rest": 2}, "shares_of_the_highest_filled_state_percent": {"O 2p": 91, "Sb 5s": 4, "Sb 5p": 1, "Co 3d": 1, "Fe 3d": 1, "the rest": 2}, "shares_of_the_lowest_empty_state_percent": {"Co 3d": 76, "O 2p": 19, "Fe 3d": 1, "P 3p": 1, "Sb 5p": 1, "the rest": 3}, "other_spins_edge_below_the_valence_band_top_eV": 0.01, "other_spins_edge_above_the_conduction_band_bottom_eV": 1.19, "top_and_bottom_have_opposite_spins": false}, "structure": {"cell": {"a": 8.559, "c": 22.324}, "sites": [["Co", "3a", 0, 0, 0.0129], ["Fe", "3a", 0, 0, 0.207], ["Fe", "3a", 0, 0, 0.5097], ["Fe", "3a", 0, 0, 0.7075], ["Sb", "3a", 0, 0, 0.3716], ["Sb", "3a", 0, 0, 0.8775], ["P", "9b", 0.0016, 0.2906, 0.1025], ["P", "9b", -0.0008, 0.7081, 0.6033], ["O", "9b", 0.0422, 0.2174, 0.0453], ["O", "9b", 0.0221, 0.8137, 0.5457], ["O", "9b", -0.0047, 0.816, 0.2652], ["O", "9b", 0.0377, 0.1989, 0.7649], ["O", "9b", 0.149, 0.6894, 0.3261], ["O", "9b", 0.1338, 0.4747, 0.8261], ["O", "9b", 0.1653, 0.4937, 0.1038], ["O", "9b", 0.1864, 0.7091, 0.6074]], "relaxed_in": "r²SCAN+U (U = 2.3 eV on Co and 2.5 eV on Fe)", "starting_structure": "a calculated one from the Materials Project"}, "ground_state": {"method": "r²SCAN+U", "program": "our DFT code", "energy_above_hull_meV_per_atom": 73, "magnetic_order": "ferrimagnetic", "kind_of_order_is_decided_in_this_method": false}, "notes_on_the_results": {"notes": ["The remaining notes are on the crystal's structure and ground state.", "The crystal's relaxation moved far from the starting structure.", "The electrons with a U may settle in several states, and this is the lowest that a search found in this cell."]}, "run_times": {"this_property": ["Our DFT code, r²SCAN+U single point with density of states (36 atoms, 4×4×4 k-mesh, 8×8×8 k-mesh for the density of states, spin-polarised): 5.0 min on 16 vCPUs (AMD EPYC)."]}}